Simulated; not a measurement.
{"formula": "Ag7Ga2", "space_group": "P-31m", "property": "relaxed structure and formation energy", "method": {"name": "r²SCAN", "program": "dft", "known_error": "On alloys and other crystals with few anions or none in our tests, it missed measured formation enthalpies by 0.05 eV per atom and volumes by 1.5% on average. Its competing phases and elements may have used any of our builds. Put on one zero, their energies agreed within 0.13 meV per atom in nine of ten, but about one magnetic run in fifty ended in another state."}, "notes": ["A learned potential took the relaxation's first steps, and DFT finished it. No distortion of lower symmetry was looked for, except any that an order of spins or orbitals brings, so the crystal may be unstable against one.", "The hull is built from a list of measured and predicted phases of these elements, in the same method. Most of those were relaxed by a learned potential and then loosely by DFT, which in a few left the potential's cell as it was.", "In our tests the cohesive energies of 22 transition metals missed by 0.4 eV per atom on average, and a compound carries its elements' errors in proportion.", "The states at the Fermi level are averaged over about 0.1 eV.", "A label such as Ag1 counts that element's sites, in the structure's order.", "The formation energy is relative to fcc Ag and α-Ga."], "values": {"formation_energy_eV_per_atom": 0.017, "energy_above_hull_meV_per_atom": 31, "cohesive_energy_eV_per_atom": 2.85, "band_gap_eV": 0.0, "states_at_fermi_level_per_eV_per_atom": 0.29, "unenhanced_sommerfeld_coefficient_mJ_per_K2_per_mol_of_atoms": 0.69, "density_g_per_cm3": 9.67, "volume_Å3_per_atom": 17.07, "magnetic_order": "none", "dimensions_of_bonding": 3, "is_polar": false, "nearest_neighbours_Å": {"Ag–Ga": 2.86, "Ag–Ag": 2.87}, "neighbours": {"Ag1": "6 Ag at 2.87 Å and 6 Ga at 2.91 Å [cuboctahedron]", "Ag2": "2 Ga at 2.86 Å and 10 Ag at 2.87 to 2.94 Å [cuboctahedron]", "Ga": "9 Ag (6 at 2.86 and 3 at 2.91 Å) and 3 Ga at 2.91 Å [cuboctahedron]"}, "lowest_mixture_of_other_formulas": [{"formula": "Ag3Ga", "space_group": "R3", "share_of_atoms": 0.889, "formation_energy_eV_per_atom": -0.014, "structure_is_by_analogy": true}, {"formula": "Ag", "share_of_atoms": 0.111}], "energy_above_that_mixture_meV_per_atom": 29}, "structure": {"cell": {"a": 5.035, "c": 7}, "sites": [["Ag", "1a", 0, 0, 0], ["Ag", "6k", 0.3366, 0, 0.3308], ["Ga", "2c", "1/3", "2/3", 0]], "relaxed_in": "r²SCAN", "before_relaxation": {"source": "a calculated one from the Alexandria database", "space_group": "P-31m", "cell": {"a": 5.092, "c": 7.086}, "sites": [["Ag", "1a", 0, 0, 0], ["Ag", "6k", 0.3365, 0, 0.3308], ["Ga", "2c", "1/3", "2/3", 0]]}}, "notes_on_the_results": {"notes": ["The crystal lies 31 meV per atom above another structure of this formula, one built by analogy in space group P-62m. That structure has a formation energy of −0.014 eV per atom and 16.9 Å³ per atom, and is listed with 27 atoms in its primitive cell. On its own mesh of k-points, that structure's gap is zero in r²SCAN.", "No lower state came from starting with parallel spins."]}, "run_times": {"relaxation_and_ground_state": ["The learned potential PET-MAD, first guess at the structure, which DFT may not use (9 atoms): 12 s on 4 vCPUs (AMD EPYC).", "r²SCAN single point, 5 runs (9 atoms): from 6 s (245 k-points, light settings) to 15 s (700 k-points) on 4 vCPUs (AMD EPYC), summing to 54 s.", "r²SCAN relaxation (9 atoms, 294 k-points, 6 steps): 8 s on 16 vCPUs (AMD EPYC).", "r²SCAN single point with band energies (9 atoms, 384 k-points, bands at 196 k-points): 10 s on 16 vCPUs (AMD EPYC).", "Together these used 9.2 vCPU-minutes."]}}